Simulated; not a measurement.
{"formula": "KMnAsCl6", "space_group": "P312", "property": "band gap", "method": {"name": "HSE06, without phonons or spin–orbit coupling", "program": "dft"}, "notes": ["Whether the gap is direct is judged in the zone of the magnetic cell, which is twice as large as the crystal's primitive cell and folds its bands.", "Excitations within a partly filled d shell can absorb light far below this gap.", "The remaining notes are on the crystal's structure and ground state.", "r²SCAN+U+rVV10 can choose the wrong magnetic order, or give one to a crystal that really has none."], "caution": "The crystal's structure or ground state is in some doubt; see the notes after the results.", "values": {"band_gap_eV": 4.37, "gap_type": "indirect", "least_direct_gap_eV": 4.4, "sizes_of_the_largest_moments_within_atomic_spheres_μB": {"Mn": 4.49}}, "structure": {"cell": {"a": 6.531, "c": 6.679}, "sites": [["K", "1a", 0, 0, 0], ["Mn", "1d", "1/3", "2/3", 0.5], ["As", "1f", "2/3", "1/3", 0.5], ["Cl", "6l", 0.3725, 0.0036, 0.7159]], "relaxed_in": "r²SCAN+U+rVV10 (U = 1.7 eV on Mn)", "starting_structure": "a calculated one from the Alexandria database"}, "ground_state": {"method": "r²SCAN+U+rVV10", "program": "dft", "energy_above_hull_meV_per_atom": 57, "band_gap_eV": 3.66, "magnetic_order": "antiferromagnetic", "kind_of_order_is_decided_in_this_method": false}, "notes_on_the_results": {"notes": ["The remaining notes are on the crystal's structure and ground state.", "The magnetic order is undecided, since the lowest states are too close to rank with confidence.", "The gap depends on the order: in r²SCAN+U+rVV10 and on the same k-points, another state, with a net moment of 5.0 μB per formula unit, has a gap that is 0.05 eV narrower."], "on_the_method": {"known_error": "We have no test on such salts of divalent manganese, and in our tests on ten ionic halides without moments, to which it gave 4 to 6 eV, HSE06 was 1.1 to 2.6 eV narrower than the measured band gap."}}, "run_times": {"this_property": ["HSE06 single point with band energies (18 atoms, 12 k-points, bands at 8 k-points, spin-polarised): 54 s on 16 vCPUs (AMD EPYC)."]}}